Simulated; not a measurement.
{"formula": "NiAl2Si2", "space_group": "Immm", "property": "Bader charges", "method": {"name": "r²SCAN, with Bader's analysis of the density", "program": "our DFT code", "known_error": "In our tests on over 100 crystals, our DFT code's and VASP's mean charges of an element differed by 0.01 e in the median, and by about 0.3 e at most, in perchlorates, where our DFT code's match a calculation with all the electrons."}, "notes": ["A Bader charge is not an oxidation state: in a salt it's usually smaller, and in an alloy it also counts how the atoms share the space.", "Our own script averages the atoms' charges, and gives any maximum of the density on a bond between two like atoms of a non-metal or metalloid to those atoms.", "Electrons between the atoms, as in an electride, count as an atom's unless the density has a maximum there."], "structure": {"cell": {"a": 3.763, "b": 3.849, "c": 10.621}, "sites": [["Ni", "2a", 0, 0, 0], ["Al", "4j", 0.5, 0, 0.3579], ["Si", "4j", 0.5, 0, 0.122]], "relaxed_in": "r²SCAN", "starting_structure": "a calculated one from the Alexandria database"}, "values": {"mean_charges_e": {"Ni": -1.86, "Al": 1.83, "Si": -0.9}, "mean_basin_volumes_Å3": {"Ni": 18.4, "Al": 7.6, "Si": 21.7}}, "ground_state": {"method": "r²SCAN", "program": "our DFT code", "energy_above_hull_meV_per_atom": 98, "magnetic_order": "none"}, "run_times": {"this_property": ["Our DFT code, r²SCAN single point with Bader charges (5 atoms, 1,125 k-points): 39 s on 4 vCPUs (Intel Xeon)."]}}